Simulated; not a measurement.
{"material": "NbIr₃ on SiGe(110)", "family": "metallic compounds on silicon and germanium", "design": {"semiconductor": "SiGe", "face": "(110)", "contact": "NbIr3"}, "name": "NbIr₃ on SiGe(110)", "semiconductor": "SiGe", "semiconductor_face": "(110)", "contact": "NbIr3", "contact_structure": "relaxed from COD 1538111", "contact_space_group": "Pm-3m", "spin": "none, so any magnetic order is left out", "terminating_element": null, "segregated_element": null, "method": "Periodic cells of alternating semiconductor and contact, each with two interfaces and its own orientation of the contact, which takes the strain. The learned potential PET-MAD chose each cell's endings and arrangement. Our DFT code then relaxed all but the semiconductor's middle in r²SCAN (PAW, 480 eV). A barrier joins r²SCAN's Fermi level to the bulk's HSE06 band edges through the electrostatic potential in that middle, with spin–orbit coupling in the valence edge. It and the interface energy are means of the cell's two interfaces. The interface energy is against the bulk semiconductor and the strained contact, whose strain energy is the learned potential's, at the chemical potentials given, which are in the middle of any range that is left free, and against the pure element for any added atoms. That with no reservoir has each cell at the potentials that favour it least, of those that the two crystals allow. A relaxation has settled once its forces are under 0.12 eV/Å and the next step promises under 0.03 eV, or once they are under 0.35 eV/Å and two steps have gained under 0.03 eV.", "check_against_measurements": {"summary": "This method failed its comparison with measurements on such contacts. Against published barriers of 12 compound contacts on Si and Ge, half of them sputtered nitrides and most with one reading, it was 0.30 eV off (root mean square). The difference between two contacts was 0.36 eV off, which is worse than the 0.26 eV of predicting none, and had the right sign in only 7 of 18 pairs that differ by 0.2 eV or more. Three of the nitrides, including the worst miss, had an amorphous layer at the interface, which the calculation lacks, but it fails without them too. SiGe and interface energies are unchecked. So these values are this method's, and aren't known to be a real contact's.", "properties": {}}, "notes": ["every interface is clean and at 0 K; the search lets the outer 3 to 4 Å of each crystal mix, which for a reactive metal can take up most or all of the contact, as that may be only 11 Å thick", "the search is short and can miss the lowest arrangement, and the barriers have no image lowering or band bending", "the k-mesh is shifted to leave out the zone's centre, so states at a band's very edge aren't sampled; a negative barrier means that the Fermi level lies in the band, and its size is rough", "VASP supplied the band edges' small steps from the k-mesh to the true extrema, and the spin–orbit shift", "SiGe is an ordered crystal, which stands for the alloy with equal parts"], "caution": "Some of these results are doubtful; see the notes after them.", "electron_barrier_eV": 0.79, "hole_barrier_eV": 0.24, "hse06_band_gap_eV": 1.03, "interface_energy_J_per_m2": 0.55, "interface_energy_with_no_reservoir_J_per_m2": 1.12, "values_are": "means over the cells", "cells_without_a_result": 0, "barrier_standard_error_eV": 0.13, "barrier_standard_error_is": "from the difference between a cell's two interfaces", "chemical_potentials_against_the_elements_eV": {"Si": 0.01, "Ge": 0.01, "Nb": -1.37, "Ir": -0.45}, "cells": [{"contact_face": "(110)", "contact_strains_percent": [0.5, 0.5], "area_angstrom2": 43.5, "formula": "Ge26Ir26Nb6Si27", "electron_barrier_eV": 0.91, "hole_barrier_eV": 0.13, "interface_energy_J_per_m2": 0.45, "depth_of_the_deepest_atom_whose_bonding_differs_from_the_bulks_angstrom": 5.8, "k_mesh": [4, 4, 1], "largest_force_eV_per_angstrom": 0.031, "relaxation_settled": true, "thickest_mixed_layer_angstrom": 2.9, "contact_atoms": 32, "contact_atoms_over_3.6_angstrom_from_the_semiconductors": 12, "structure_from_the_learned_potential": {"lattice_angstrom": [[3.921, 5.545, 0.0], [-3.921, 5.545, 0.0], [1.943, 1.739, 36.06]], "species": ["Ir", "Ir", "Nb", "Nb", "Ir", "Ir", "Ir", "Ir", "Si", "Si", "Ir", "Ir", "Ge", "Ge", "Ge", "Ge", "Si", "Si", "Si", "Si", "Ge", "Ge", "Si", "Si", "Ge", "Ge", "Si", "Si", "Ge", "Ge", "Si", "Si", "Ge", "Ge", "Si", "Si", "Ge", "Ge", "Si", "Si", "Ge", "Ge", "Si", "Si", "Ge", "Ge", "Si", "Si", "Ge", "Ge", "Si", "Si", "Ge", "Ge", "Si", "Ge", "Ge", "Si", "Ir", "Ge", "Ge", "Ir", "Si", "Si", "Si", "Ir", "Ir", "Ir", "Ir", "Nb", "Ir", "Ir", "Nb", "Ir", "Ir", "Ir", "Ir", "Nb", "Nb", "Ir", "Ir", "Ir", "Ir", "Ir", "Ir"], "cartesian_positions_angstrom": [[1.966, 5.617, -15.294], [-1.954, 5.616, -15.285], [-1.955, 8.443, -15.193], [1.966, 8.445, -15.148], [0.006, 7.086, -13.911], [0.01, 1.541, -13.911], [0.002, 9.849, -13.709], [0.01, 4.305, -13.709], [1.968, 5.902, -12.955], [-1.952, 5.879, -12.944], [1.965, 8.226, -12.259], [-1.955, 8.205, -12.259], [0.012, 3.771, -11.299], [-0.001, 9.316, -11.298], [-1.955, 6.976, -10.015], [1.966, 6.983, -10.016], [0.006, 5.573, -9.718], [0.002, 11.118, -9.719], [-1.956, 8.306, -7.93], [1.965, 8.308, -7.929], [0.007, 4.167, -7.796], [0.006, 9.712, -7.798], [-3.919, 5.557, -5.861], [0.002, 5.558, -5.86], [-1.957, 6.949, -5.918], [1.964, 6.95, -5.918], [-1.96, 8.317, -3.921], [-1.96, 2.772, -3.921], [0.0, 9.703, -3.921], [0.0, 4.158, -3.921], [0.0, 0.0, -1.96], [0.0, 5.545, -1.96], [-1.96, 6.931, -1.96], [1.96, 6.931, -1.96], [-1.96, 8.317, 0.0], [-1.96, 2.772, 0.0], [0.0, 9.703, 0.0], [0.0, 4.158, 0.0], [-3.921, 5.545, 1.96], [0.0, 5.545, 1.96], [-1.96, 6.931, 1.96], [1.96, 6.931, 1.96], [1.96, 2.772, 3.921], [-1.96, 2.772, 3.921], [0.0, 9.703, 3.921], [0.0, 4.158, 3.921], [-3.924, 5.543, 5.921], [-0.002, 5.478, 5.989], [-1.953, 6.906, 5.842], [1.95, 6.908, 5.843], [-1.836, 8.214, 7.862], [1.82, 8.207, 7.866], [-0.008, 3.957, 8.028], [-0.004, 9.812, 7.968], [-0.002, 6.525, 8.398], [-1.911, 6.949, 10.025], [1.904, 6.943, 10.035], [-0.002, 0.046, 10.09], [-0.005, 5.147, 10.312], [-1.832, 3.656, 11.198], [1.821, 3.653, 11.205], [-0.004, 10.093, 12.273], [-0.009, 5.062, 12.698], [-0.006, 1.389, 13.015], [-0.001, 7.787, 13.168], [-1.728, 3.225, 13.684], [1.728, 3.22, 13.692], [1.869, 5.981, 13.949], [-1.89, 5.977, 13.953], [-0.009, 10.112, 15.208], [-0.008, 1.828, 15.364], [-0.011, 7.324, 15.444], [-0.009, 4.568, 15.456], [1.969, 5.972, 16.682], [-1.986, 5.972, 16.684], [1.96, 3.201, 16.699], [-1.98, 3.202, 16.697], [-0.01, 1.823, 18.07], [-0.01, 7.39, 18.104], [-0.01, 4.6, 18.1], [-0.01, 10.143, 18.052], [1.947, 3.222, 19.455], [-1.968, 3.222, 19.455], [-1.971, 5.991, 19.446], [1.951, 5.991, 19.445]]}, "structure_relaxed_in_r2scan": {"lattice_angstrom": [[3.921, 5.545, 0.0], [-3.921, 5.545, 0.0], [1.947, 1.729, 36.011]], "species": ["Ir", "Ir", "Nb", "Nb", "Ir", "Ir", "Ir", "Ir", "Si", "Si", "Ir", "Ir", "Ge", "Ge", "Ge", "Ge", "Si", "Si", "Si", "Si", "Ge", "Ge", "Si", "Si", "Ge", "Ge", "Si", "Si", "Ge", "Ge", "Si", "Si", "Ge", "Ge", "Si", "Si", "Ge", "Ge", "Si", "Si", "Ge", "Ge", "Si", "Si", "Ge", "Ge", "Si", "Si", "Ge", "Ge", "Si", "Si", "Ge", "Ge", "Si", "Ge", "Ge", "Si", "Ir", "Ge", "Ge", "Ir", "Si", "Si", "Si", "Ir", "Ir", "Ir", "Ir", "Nb", "Ir", "Ir", "Nb", "Ir", "Ir", "Ir", "Ir", "Nb", "Nb", "Ir", "Ir", "Ir", "Ir", "Ir", "Ir"], "cartesian_positions_angstrom": [[1.965, 5.625, -15.294], [-1.955, 5.616, -15.279], [-1.955, 8.451, -15.18], [1.965, 8.455, -15.15], [0.006, 7.065, -13.897], [0.004, 1.52, -13.897], [0.015, 9.828, -13.702], [-0.005, 4.284, -13.703], [1.965, 5.915, -12.963], [-1.955, 5.92, -12.951], [1.965, 8.215, -12.263], [-1.955, 8.216, -12.259], [0.004, 3.754, -11.286], [0.005, 9.299, -11.286], [-1.956, 7.0, -9.971], [1.965, 6.997, -9.972], [0.003, 5.58, -9.721], [0.005, 11.124, -9.721], [-1.957, 8.324, -7.894], [1.964, 8.321, -7.895], [0.002, 4.177, -7.782], [0.004, 9.721, -7.782], [-3.918, 5.558, -5.848], [0.002, 5.558, -5.848], [-1.959, 6.948, -5.909], [1.962, 6.947, -5.908], [-1.96, 8.317, -3.921], [-1.96, 2.772, -3.921], [0.0, 9.703, -3.921], [0.0, 4.158, -3.921], [0.0, 0.0, -1.96], [0.0, 5.545, -1.96], [-1.96, 6.931, -1.96], [1.96, 6.931, -1.96], [-1.96, 8.317, 0.0], [-1.96, 2.772, 0.0], [0.0, 9.703, 0.0], [0.0, 4.158, 0.0], [-3.921, 5.545, 1.96], [0.0, 5.545, 1.96], [-1.96, 6.931, 1.96], [1.96, 6.931, 1.96], [1.96, 2.772, 3.921], [-1.96, 2.772, 3.921], [0.0, 9.703, 3.921], [0.0, 4.158, 3.921], [-3.923, 5.548, 5.9], [-0.002, 5.475, 5.993], [-1.96, 6.911, 5.846], [1.956, 6.911, 5.846], [-1.854, 8.234, 7.844], [1.846, 8.233, 7.844], [-0.004, 3.962, 8.026], [-0.004, 9.819, 7.942], [-0.005, 6.566, 8.332], [-1.937, 6.95, 9.989], [1.926, 6.949, 9.989], [-0.005, 0.036, 10.05], [-0.006, 5.236, 10.258], [-1.814, 3.672, 11.146], [1.8, 3.673, 11.147], [-0.007, 10.067, 12.235], [-0.008, 5.086, 12.654], [-0.008, 1.371, 13.005], [-0.007, 7.822, 13.182], [-1.686, 3.266, 13.66], [1.671, 3.266, 13.661], [1.842, 6.038, 13.867], [-1.858, 6.038, 13.867], [-0.008, 10.146, 15.221], [-0.008, 1.853, 15.341], [-0.009, 7.337, 15.43], [-0.008, 4.59, 15.396], [1.969, 5.986, 16.654], [-1.986, 5.986, 16.654], [1.954, 3.214, 16.67], [-1.971, 3.214, 16.669], [-0.008, 1.832, 18.025], [-0.008, 7.394, 18.071], [-0.008, 4.605, 18.06], [-0.008, 10.142, 18.041], [1.95, 3.214, 19.409], [-1.967, 3.214, 19.409], [-1.972, 5.997, 19.387], [1.955, 5.997, 19.387]]}}, {"contact_face": "(110)", "contact_strains_percent": [0.5, 0.5], "area_angstrom2": 65.2, "formula": "Ge36Ir44Nb12Si39", "electron_barrier_eV": 0.68, "hole_barrier_eV": 0.36, "interface_energy_J_per_m2": 0.66, "rough_electron_barriers_at_the_semiconductors_upper_and_lower_faces_from_the_field_in_its_middle_eV": [0.43, 0.93], "depth_of_the_deepest_atom_whose_bonding_differs_from_the_bulks_angstrom": 3.8, "k_mesh": [4, 4, 1], "largest_force_eV_per_angstrom": 0.089, "relaxation_settled": true, "thickest_mixed_layer_angstrom": 2.0, "contact_atoms": 56, "contact_atoms_over_3.6_angstrom_from_the_semiconductors": 28, "structure_from_the_learned_potential": {"lattice_angstrom": [[3.921, 5.545, 0.0], [-7.841, 5.545, 0.0], [-3.562, 2.489, 36.651]], "species": ["Ir", "Ir", "Ir", "Ir", "Ir", "Ir", "Ir", "Nb", "Nb", "Ir", "Ir", "Nb", "Si", "Ir", "Ir", "Ir", "Ir", "Ir", "Ge", "Ge", "Ir", "Si", "Si", "Ge", "Si", "Ge", "Si", "Ge", "Ge", "Si", "Si", "Ge", "Ge", "Si", "Si", "Ge", "Si", "Si", "Si", "Ge", "Ge", "Ge", "Si", "Si", "Si", "Ge", "Ge", "Ge", "Si", "Si", "Si", "Ge", "Ge", "Ge", "Si", "Si", "Si", "Ge", "Ge", "Ge", "Si", "Si", "Si", "Ge", "Ge", "Ge", "Si", "Si", "Si", "Ge", "Ge", "Ge", "Si", "Si", "Si", "Ge", "Ge", "Ge", "Ge", "Ge", "Ge", "Si", "Si", "Si", "Ge", "Ir", "Ge", "Ir", "Si", "Ge", "Si", "Si", "Si", "Si", "Si", "Ir", "Ir", "Ir", "Ir", "Ir", "Ir", "Nb", "Nb", "Ir", "Ir", "Ir", "Nb", "Ir", "Ir", "Ir", "Ir", "Ir", "Ir", "Nb", "Nb", "Nb", "Ir", "Ir", "Ir", "Ir", "Ir", "Ir", "Ir", "Ir", "Ir", "Nb", "Nb", "Nb", "Ir", "Ir", "Ir"], "cartesian_positions_angstrom": [[2.402, 6.56, -16.18], [-0.185, 5.636, -16.185], [1.111, 1.904, -16.173], [-4.133, 8.387, -16.143], [-1.516, 9.348, -16.144], [-2.802, 4.738, -16.118], [-3.519, 10.694, -14.854], [1.751, 4.141, -14.79], [-3.44, 2.546, -14.789], [-0.847, 3.277, -14.766], [-2.115, 7.068, -14.751], [-4.784, 6.098, -14.694], [-0.307, 5.735, -13.77], [2.195, 6.465, -13.5], [0.947, 1.826, -13.452], [-4.145, 8.462, -13.393], [-1.557, 9.355, -13.348], [-2.65, 4.757, -13.296], [-3.438, 10.717, -12.242], [-2.542, 7.145, -12.164], [0.149, 4.21, -12.128], [-1.725, 2.808, -12.064], [-4.139, 4.384, -11.602], [-5.738, 8.389, -11.572], [0.071, 5.391, -10.088], [-2.033, 1.482, -9.957], [0.004, 0.155, -9.892], [-1.92, 6.742, -9.795], [-5.84, 6.977, -9.59], [-3.958, 5.503, -9.581], [-1.988, 8.278, -7.92], [-3.903, 9.755, -7.937], [0.0, 4.208, -7.931], [-1.929, 2.75, -7.893], [1.966, 2.861, -7.738], [-3.926, 4.058, -7.729], [-3.927, 5.536, -5.854], [-7.824, 5.538, -5.909], [-0.005, 5.546, -5.921], [-1.974, 6.932, -5.906], [-5.873, 6.938, -5.851], [1.976, 6.928, -5.904], [-1.96, 8.317, -3.921], [-5.881, 8.317, -3.921], [-1.96, 2.772, -3.921], [-3.921, 4.158, -3.921], [-3.921, 9.703, -3.921], [0.0, 4.158, -3.921], [-3.921, 5.545, -1.96], [0.0, 0.0, -1.96], [0.0, 5.545, -1.96], [-1.96, 6.931, -1.96], [-5.881, 6.931, -1.96], [1.96, 6.931, -1.96], [-1.96, 8.317, 0.0], [-5.881, 8.317, 0.0], [-1.96, 2.772, 0.0], [-3.921, 4.158, 0.0], [-3.921, 9.703, 0.0], [0.0, 4.158, 0.0], [-3.921, 5.545, 1.96], [-7.841, 5.545, 1.96], [0.0, 5.545, 1.96], [-1.96, 6.931, 1.96], [-5.881, 6.931, 1.96], [1.96, 6.931, 1.96], [-1.96, 8.317, 3.921], [1.96, 2.772, 3.921], [-1.96, 2.772, 3.921], [-3.921, 4.158, 3.921], [-3.921, 9.703, 3.921], [0.0, 4.158, 3.921], [-3.948, 5.573, 5.867], [-7.81, 5.55, 5.877], [0.001, 5.618, 5.776], [-1.99, 6.932, 5.789], [-5.873, 7.01, 6.013], [1.981, 6.917, 5.993], [-3.864, 4.081, 7.73], [-0.265, 4.593, 7.863], [-3.782, 9.771, 7.857], [-1.889, 8.325, 7.71], [-5.484, 8.123, 8.268], [1.849, 7.364, 8.454], [-1.557, 6.482, 9.118], [-2.084, 3.947, 9.328], [3.964, 6.278, 9.49], [0.716, 3.462, 9.729], [1.104, 5.843, 10.125], [-4.564, 6.912, 10.226], [-4.056, 4.576, 10.475], [2.412, 3.9, 11.214], [-1.342, 6.88, 11.388], [-1.085, 2.858, 11.277], [-2.701, 10.583, 11.313], [2.835, 6.146, 12.008], [-6.407, 7.331, 12.136], [-2.459, 4.514, 12.231], [0.198, 5.205, 12.215], [-3.716, 8.171, 12.176], [-1.174, 9.057, 12.275], [0.832, 7.625, 13.555], [-4.444, 5.892, 13.592], [-0.5, 3.02, 13.662], [-3.107, 10.456, 13.67], [-1.803, 6.726, 13.703], [2.158, 3.943, 13.817], [2.777, 6.274, 14.973], [-6.395, 7.197, 14.992], [-2.472, 4.425, 14.969], [-3.726, 8.128, 14.992], [0.167, 5.336, 14.986], [-1.126, 9.058, 14.987], [-3.084, 10.439, 16.4], [-0.52, 3.049, 16.392], [-1.788, 6.732, 16.402], [-4.409, 5.819, 16.331], [2.123, 3.963, 16.409], [0.805, 7.661, 16.301], [-3.752, 8.131, 17.735], [2.776, 6.278, 17.738], [-2.452, 4.421, 17.737], [-1.145, 9.049, 17.748], [-6.37, 7.206, 17.753], [0.164, 5.346, 17.743], [2.128, 3.98, 19.146], [0.804, 7.659, 19.101], [-4.417, 5.814, 19.144], [-3.118, 10.448, 19.156], [-0.485, 3.039, 19.169], [-1.809, 6.729, 19.143]]}, "structure_relaxed_in_r2scan": {"lattice_angstrom": [[3.921, 5.545, 0.0], [-7.841, 5.545, 0.0], [-3.58, 2.434, 36.619]], "species": ["Ir", "Ir", "Ir", "Ir", "Ir", "Ir", "Ir", "Nb", "Nb", "Ir", "Ir", "Nb", "Si", "Ir", "Ir", "Ir", "Ir", "Ir", "Ge", "Ge", "Ir", "Si", "Si", "Ge", "Si", "Ge", "Si", "Ge", "Ge", "Si", "Si", "Ge", "Ge", "Si", "Si", "Ge", "Si", "Si", "Si", "Ge", "Ge", "Ge", "Si", "Si", "Si", "Ge", "Ge", "Ge", "Si", "Si", "Si", "Ge", "Ge", "Ge", "Si", "Si", "Si", "Ge", "Ge", "Ge", "Si", "Si", "Si", "Ge", "Ge", "Ge", "Si", "Si", "Si", "Ge", "Ge", "Ge", "Si", "Si", "Si", "Ge", "Ge", "Ge", "Ge", "Ge", "Ge", "Si", "Si", "Si", "Ge", "Ir", "Ge", "Ir", "Si", "Ge", "Si", "Si", "Si", "Si", "Si", "Ir", "Ir", "Ir", "Ir", "Ir", "Ir", "Nb", "Nb", "Ir", "Ir", "Ir", "Nb", "Ir", "Ir", "Ir", "Ir", "Ir", "Ir", "Nb", "Nb", "Nb", "Ir", "Ir", "Ir", "Ir", "Ir", "Ir", "Ir", "Ir", "Ir", "Nb", "Nb", "Nb", "Ir", "Ir", "Ir"], "cartesian_positions_angstrom": [[2.423, 6.576, -16.19], [-0.179, 5.661, -16.191], [1.142, 1.935, -16.17], [-4.122, 8.412, -16.134], [-1.489, 9.362, -16.128], [-2.781, 4.746, -16.095], [-3.496, 10.71, -14.85], [1.768, 4.169, -14.759], [-3.42, 2.556, -14.756], [-0.836, 3.32, -14.774], [-2.078, 7.071, -14.742], [-4.782, 6.125, -14.698], [-0.289, 5.745, -13.751], [2.232, 6.498, -13.509], [0.925, 1.829, -13.465], [-4.131, 8.493, -13.386], [-1.542, 9.375, -13.324], [-2.614, 4.759, -13.278], [-3.443, 10.711, -12.197], [-2.574, 7.138, -12.146], [0.108, 4.201, -12.124], [-1.735, 2.78, -12.001], [-4.102, 4.33, -11.588], [-5.767, 8.391, -11.583], [0.059, 5.354, -10.069], [-2.066, 1.467, -9.908], [-0.002, 0.15, -9.861], [-1.926, 6.717, -9.784], [-5.833, 6.975, -9.596], [-3.959, 5.473, -9.569], [-1.997, 8.268, -7.903], [-3.903, 9.751, -7.91], [0.0, 4.197, -7.918], [-1.935, 2.75, -7.858], [1.97, 2.851, -7.729], [-3.94, 4.043, -7.708], [-3.931, 5.534, -5.849], [-7.825, 5.543, -5.898], [-0.008, 5.542, -5.917], [-1.978, 6.926, -5.898], [-5.872, 6.936, -5.846], [1.97, 6.92, -5.888], [-1.96, 8.317, -3.921], [-5.881, 8.317, -3.921], [-1.96, 2.772, -3.921], [-3.921, 4.158, -3.921], [-3.921, 9.703, -3.921], [0.0, 4.158, -3.921], [-3.921, 5.545, -1.96], [0.0, 0.0, -1.96], [0.0, 5.545, -1.96], [-1.96, 6.931, -1.96], [-5.881, 6.931, -1.96], [1.96, 6.931, -1.96], [-1.96, 8.317, 0.0], [-5.881, 8.317, 0.0], [-1.96, 2.772, 0.0], [-3.921, 4.158, 0.0], [-3.921, 9.703, 0.0], [0.0, 4.158, 0.0], [-3.921, 5.545, 1.96], [-7.841, 5.545, 1.96], [0.0, 5.545, 1.96], [-1.96, 6.931, 1.96], [-5.881, 6.931, 1.96], [1.96, 6.931, 1.96], [-1.96, 8.317, 3.921], [1.96, 2.772, 3.921], [-1.96, 2.772, 3.921], [-3.921, 4.158, 3.921], [-3.921, 9.703, 3.921], [0.0, 4.158, 3.921], [-3.936, 5.585, 5.861], [-7.8, 5.572, 5.864], [-0.004, 5.589, 5.799], [-1.971, 6.934, 5.771], [-5.865, 7.037, 6.019], [1.967, 6.917, 5.984], [-3.836, 4.113, 7.737], [-0.36, 4.777, 7.983], [-3.777, 9.779, 7.828], [-1.845, 8.355, 7.658], [-5.495, 8.132, 8.27], [1.922, 7.321, 8.461], [-1.804, 6.567, 9.16], [-2.096, 3.874, 9.371], [4.052, 6.286, 9.481], [0.694, 3.445, 9.722], [1.198, 5.815, 10.155], [-4.214, 6.925, 9.986], [-4.066, 4.608, 10.489], [2.436, 3.807, 11.153], [-1.133, 6.888, 11.341], [-1.059, 2.796, 11.31], [-2.69, 10.597, 11.352], [2.856, 6.052, 11.945], [-6.474, 7.332, 12.151], [-2.461, 4.44, 12.208], [0.2, 5.158, 12.197], [-3.769, 8.133, 12.159], [-1.194, 9.022, 12.232], [0.829, 7.61, 13.591], [-4.424, 5.851, 13.597], [-0.499, 2.986, 13.692], [-3.112, 10.422, 13.686], [-1.821, 6.677, 13.634], [2.146, 3.905, 13.792], [2.78, 6.231, 14.983], [-6.399, 7.17, 14.981], [-2.475, 4.388, 14.959], [-3.73, 8.095, 14.982], [0.172, 5.3, 14.978], [-1.116, 9.01, 14.966], [-3.092, 10.405, 16.393], [-0.511, 3.014, 16.387], [-1.784, 6.696, 16.364], [-4.406, 5.784, 16.317], [2.126, 3.93, 16.398], [0.81, 7.619, 16.3], [-3.747, 8.092, 17.704], [2.78, 6.243, 17.739], [-2.456, 4.391, 17.724], [-1.147, 9.006, 17.718], [-6.378, 7.174, 17.746], [0.157, 5.316, 17.727], [2.128, 3.948, 19.154], [0.806, 7.623, 19.117], [-4.415, 5.772, 19.136], [-3.11, 10.404, 19.135], [-0.482, 3.006, 19.139], [-1.811, 6.696, 19.11]]}}], "notes_on_the_results": {"notes": ["at hole barriers under 0.13 eV the Fermi level is inside r²SCAN's own valence band, whose holes may hold the barrier up", "in all of its cells the two crystals have mixed, so the interface isn't abrupt: the barrier there is that of the mixed layer found, and not of the contact's own crystal and face, and the interface energy includes the heat of that reaction, as far as this thin cell and short search let it go", "the search could add or remove atoms at the chemical potentials given, as if from a reservoir, and the interface energy includes what that gained; had the two crystals been their only source, with pure elements left over, the same cells would give 1.12 J/m², or less if those elements reacted in turn"]}, "run_times": ["structure search with the learned potential PET-MAD, 4 runs (85 to 196 atoms): 511 to 1,186 s each on 16 vCPUs (AMD EPYC).", "r²SCAN relaxation in our DFT code, 2 runs (85 to 131 atoms): 127 to 447 s each on 16 vCPUs (Intel Xeon).", "r²SCAN single point in our DFT code (85 atoms): 242 s on 16 vCPUs (Intel Xeon).", "r²SCAN single point in our DFT code (131 atoms): 241 s on 16 vCPUs (Intel Xeon)."]}